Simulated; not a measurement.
{"formula": "MnAg2Au9", "space_group": "P4/mmm", "property": "altermagnetism and spin splitting", "method": {"name": "r²SCAN", "program": "dft", "known_error": "Its classing of a given order agreed with a second analysis for all 137 antiferromagnets in our tests, so it is as sure as the calculated order and structure."}, "notes": ["In the calculated order, spins are opposed in half of the Mn–Mn pairs at 4.12 Å and in all at 5.83 Å. The real crystal's pattern can be another.", "The values leave out spin–orbit coupling.", "The remaining notes are on the crystal's structure and ground state.", "r²SCAN can give a metal moments that are too large, or that the real one lacks, and can choose the wrong order."], "caution": "The crystal's structure or ground state is in some doubt; see the notes after the results.", "values": {"is_altermagnet": false, "largest_spin_moment_within_a_sphere_μB": 4.38}, "structure": {"cell": {"a": 4.121, "c": 12.221}, "sites": [["Mn", "1a", 0, 0, 0], ["Ag", "2g", 0, 0, 0.3327], ["Au", "1c", 0.5, 0.5, 0], ["Au", "2e", 0, 0.5, 0.5], ["Au", "2h", 0.5, 0.5, 0.332], ["Au", "4i", 0, 0.5, 0.1628]], "relaxed_in": "r²SCAN", "starting_structure": "a calculated one from the Alexandria database"}, "ground_state": {"method": "r²SCAN", "program": "dft", "energy_above_hull_meV_per_atom": 9, "magnetic_order": "antiferromagnetic"}, "notes_on_the_results": {"notes": ["It isn't an altermagnet, since a translation takes one spin's atoms to the other's, which makes the two spins' bands the same at every k-point. None of the orders that were searched is one.", "The remaining notes are on the crystal's structure and ground state.", "In its magnetic order, a distortion strains the crystal by up to 0.3%, which is averaged out in the structure that is given."]}}